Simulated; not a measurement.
{"formula": "TlMn(SeO4)2", "space_group": "C2/m", "property": "magnetic ground state among collinear orders", "method": {"name": "r²SCAN", "program": "dft", "known_error": "On insulators without a U in our tests, it told rightly whether a magnet has a net moment or is an antiferromagnet in 124 of 135, missed measured ordered moments by 0.4 μB on average, and gave an order to 9 of 22 that really have none. Its competing phases and elements may have used any of our builds. Put on one zero, their energies agreed within 0.13 meV per atom in nine of ten, but about one magnetic run in fifty ended in another state."}, "notes": ["The moments are spins alone, and a site's is that within a sphere whose radius is about 0.4 of its atom's shortest bond.", "The values with spin–orbit coupling rest on a further run, with no atom moved and the spins started along c. All the others leave it out."], "caution": "Some of these results are doubtful; see the notes after them.", "values": {"magnetic_order": "antiferromagnetic", "kind_of_order_is_decided_in_this_method": true, "net_moment_μB_per_formula_unit": 0.0, "site_moments_μB": {"Mn": [3.31, -3.31]}, "with_spin_orbit": {"sizes_of_spin_moments_μB": {"Mn": 3.31}}, "without_it_on_the_same_k_points": {"sizes_of_spin_moments_μB": {"Mn": 3.31}}, "list_of_orders": [{"order": "the ground state's order (spins opposed in all of the Mn–Mn pairs at 5.13 Å and all at 8.18 Å)", "energy_meV_per_magnetic_atom": -14.2}, {"order": "spins opposed in half of the Mn–Mn pairs at 5.13 Å and all at 8.18 Å", "energy_meV_per_magnetic_atom": -14.0}, {"order": "spins opposed in all of the Mn–Mn pairs at 5.13 Å and none at 8.18 Å", "energy_meV_per_magnetic_atom": -13.9}, {"order": "spins opposed in half of the Mn–Mn pairs at 5.13 Å and none at 8.18 Å", "energy_meV_per_magnetic_atom": -13.8}, {"order": "parallel spins", "energy_meV_per_magnetic_atom": 0}]}, "structure": {"cell": {"a": 8.752, "b": 5.339, "c": 8.173, "beta": 92.56}, "sites": [["Tl", "2a", 0, 0, 0], ["Mn", "2c", 0, 0, 0.5], ["Se", "4i", 0.3706, 0, 0.6877], ["O", "4i", 0.2408, 0, 0.5396], ["O", "4i", 0.3135, 0, 0.8733], ["O", "8j", 0.0141, 0.2497, 0.3292]], "relaxed_in": "r²SCAN", "starting_structure": "a calculated one from the Alexandria database"}, "ground_state": {"method": "r²SCAN", "program": "dft", "energy_above_hull_meV_per_atom": 68}, "notes_on_the_results": {"notes": ["By their coarse meshes of k-points, the list's energies can be several meV off.", "Spins are opposed in all of the Mn–Mn pairs at 5.13 Å and in none at 5.34 Å.", "This is the lowest state found from six collinear starts. The list's distances and energies, per Mn, are from rougher runs with fewer k-points, on the structure relaxed from parallel spins. With the two compared states relaxed and with the full k-points, this state lies 14.4 meV per Mn below parallel spins. The list leaves out further states, from −0.1 up.", "Without a U, the gap in r²SCAN of a compound with moments on an open d shell can be several times too narrow."]}}